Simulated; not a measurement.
{"formula": "ZnScInSe3", "space_group": "Cmcm", "property": "Bader charges", "method": {"name": "r²SCAN+rVV10, with Bader's analysis of the density", "program": "our DFT code", "known_error": "In our tests on over 100 crystals, our DFT code's and VASP's mean charges of an element differed by 0.01 e in the median, and by about 0.3 e at most, in perchlorates, where our DFT code's match a calculation with all the electrons."}, "notes": ["A Bader charge is not an oxidation state: in a salt it's usually smaller, and in an alloy it also counts how the atoms share the space.", "Our own script averages the atoms' charges, and gives any maximum of the density on a bond between two like atoms of a non-metal or metalloid to those atoms.", "The remaining notes are on the crystal's structure and ground state.", "The gap in r²SCAN+rVV10 is typically 20 to 30% too narrow, by our tests."], "values": {"mean_charges_e": {"Zn": 0.7, "Sc": 1.79, "In": 0.7, "Se": -1.07}, "mean_basin_volumes_Å3": {"Zn": 13.1, "Sc": 10.8, "In": 27.2, "Se": 31.1}}, "structure": {"cell": {"a": 3.919, "b": 14.25, "c": 10.356}, "sites": [["Zn", "4c", 0, 0.4607, 0.25], ["Sc", "4a", 0, 0, 0], ["In", "4c", 0, 0.7494, 0.25], ["Se", "4c", 0, 0.0669, 0.25], ["Se", "8f", 0, 0.3718, 0.0517]], "relaxed_in": "r²SCAN+rVV10", "starting_structure": "a calculated one from the Open Quantum Materials Database"}, "ground_state": {"method": "r²SCAN+rVV10", "program": "our DFT code", "energy_above_hull_meV_per_atom": 64, "magnetic_order": "none"}, "run_times": {"this_property": ["Our DFT code, r²SCAN+rVV10 single point with Bader charges (12 atoms, 144 k-points): 38 s on 4 vCPUs (AMD EPYC)."]}}